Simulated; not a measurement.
{"formula": "NaCr3O8", "space_group": "C2/m", "property": "lattice thermal conductivity", "of": {"temperature_K": 600}, "method": {"name": "the phonons' Boltzmann equation with three-phonon, four-phonon and isotope scattering but none by spins, and wave-like tunnelling between branches, on forces from r²SCAN+U", "program": "The DFT code, phono3py 4.13 and FourPhonon 1.3, with our own scripts for the force constants", "known_error": "In our tests near 300 K, some in PBEsol, crystals that were too anharmonic for this method or had imaginary modes came out at 0.3 to 4 times the measured value."}, "notes": ["The crystal is taken as perfectly ordered, and any mixing of its elements on one kind of site, as in a solid solution, would usually lower the conductivity, and greatly if their masses differ widely.", "An element's sites are numbered in the order in which the structure lists them.", "Wavevectors q are in the reciprocal axes of the conventional cell.", "The remaining notes are on the crystal's structure and ground state.", "In our tests on oxides, the gap in r²SCAN with a U missed measured ones by 0.5 eV on average, and was about as often too wide as too narrow.", "r²SCAN+U can choose the wrong magnetic order, or give one to a crystal that really has none."], "caution": "Some of these results are doubtful; see the notes after them.", "values": {"conductivity_W_per_m_K": null}, "structure": {"cell": {"a": 8.458, "b": 5.468, "c": 6.801, "beta": 89.5}, "sites": [["Na", "2a", 0, 0, 0], ["Cr", "2c", 0, 0, 0.5], ["Cr", "4i", 0.3608, 0, 0.274], ["O", "4i", 0.2263, 0, 0.4481], ["O", "4i", 0.2811, 0, 0.0637], ["O", "8j", 0.0274, 0.2478, 0.7061]], "relaxed_in": "r²SCAN+U (U = 1 eV on Cr)", "starting_structure": "a calculated one from the Materials Project"}, "ground_state": {"method": "r²SCAN+U", "program": "dft", "energy_above_hull_meV_per_atom": 0, "magnetic_order": "antiferromagnetic"}, "notes_on_the_results": {"notes": ["The conductivity isn't settled, since at 600 K the calculated widths of its phonons are on average 8.2% of their frequencies, and we trust this perturbation theory only up to 8%. Without four-phonon scattering, whose calculated rates are unsure once they are so high, the mean width would be 4.8%. The fitted force constants give no imaginary phonon.", "The solution itself came to 1.46 W/(m K), as a mean over directions. That and the figures below may be far off, and count as no values. In our tests, crystals that were too anharmonic mostly came out at 0.4 to 0.9 times their measured conductivities, but CuI at 4 times. The force constants were fitted to the forces in 58 randomly displaced supercells, with Born charges found by perturbation theory with PBEsol+U, on the crystal as relaxed in that, with a U of 2.8 eV on Cr.", "By direction, the solution came to 1.25 W/(m K) along a, 2.24 along b and 0.88 along c, and its principal values are 0.85, 1.29 and 2.24. The lowest lies 17° from c.", "The forces are those of the antiferromagnetic state that was calculated, at 0 K. Its spins then have less symmetry than the crystal, so the fit averages the force constants over their domains, and misses the harmonic forces by 0.3%. Heat that the spins carry is left out, and so is their scattering of phonons. That scattering would lower the lattice's part, above all where the spins are disordered. In our test at 300 K, MnF₂, MnO and MnTe, and NiO and Fe₂O₃ with a U, came out at 0.7 to 1.4 times their measured conductivities, but Cr₂O₃ at 3.4 times.", "The heat capacity is 2.83 MJ/(m³ K). In displacements as large as classical thermal motion's, the cubic forces are 20% of the harmonic ones. The strongest bonds set that figure, which says little of a loosely held atom. Over all the modes, most of which carry little heat, the phonons' widths are on average 8.2% of their frequencies, and would be 4.8% without four-phonon scattering. Four-phonon collisions make 34% of the scattering of those that carry the heat.", "Half of the heat is carried by phonons below 72 cm⁻¹, and nine tenths below 373, in a spectrum that reaches 1052 and whose widest gap runs from 493 to 804. Half is carried by free paths of over 2.4 nm, in modes that hold 1.7% of the heat capacity. Half is carried by phonons that are faster than 2.7 km/s, and half by those that live longer than 0.93 ps. These medians follow whichever modes still carry the heat, so more scattering can raise them. Those figures are of the mean over directions. In the worst one, half of the heat is carried by modes that hold 1.1% of the heat capacity, and the carriers' velocities have a median component that way of 1.5 km/s, and their lifetimes a median of 0.78 ps. In the best, those are 0.69%, 2.9 km/s and 1.1 ps.", "By frequency, in steps of 100 cm⁻¹ from zero, the shares of the heat are 61, 17, 7, 6, 3, 0, 0, 0 and 2%, with 3% above 900. By branch, counted from the lowest at each wavevector, the first 6 carry 15, 19, 29, 5, 3 and 2%, and the other 30 together 28%.", "These are the 8 modes with the largest shares of the heat on this mesh of 630 wavevectors, each with its number of equivalent wavevectors, its frequency, speed and lifetime, and their joint share: branch 3 at q = (0, 1/9, 0), ×2, 48 cm⁻¹, 6.9 km/s, 7.8 ps, 5.7%; branch 3 at q = (1/5, 1/9, 0), ×4, 62 cm⁻¹, 6.3 km/s, 2.6 ps, 3.0%; branch 3 at q = (0, 1/9, 1/7), ×4, 58 cm⁻¹, 6.1 km/s, 2.9 ps, 2.9%; branch 2 at q = (1/5, 0, 0), ×2, 26 cm⁻¹, 3.3 km/s, 12 ps, 2.5%; branch 3 at q = (1/5, 1/9, −1/7), ×4, 62 cm⁻¹, 5.5 km/s, 2.3 ps, 1.9%; branch 2 at q = (0, 1/9, 0), ×2, 25 cm⁻¹, 3.7 km/s, 8.5 ps, 1.8%; branch 3 at q = (0, 0, 1/7), ×2, 26 cm⁻¹, 3.7 km/s, 8.0 ps, 1.7%; branch 1 at q = (0, 1/9, 0), ×2, 21 cm⁻¹, 3.1 km/s, 12 ps, 1.7%. The modes nearest Γ also stand for the longer waves that the mesh misses, so their shares, and those of the lowest frequencies, depend on the mesh. The four-phonon rates are sampled at random, so the lifetime and share of a mode that is scattered mostly that way can be far off.", "It would be 49% higher without four-phonon scattering, the same with one isotope of each element, and 1% lower by relaxation times, which treat every collision as resisting the flow. Tunnelling between modes gives 36% of it, or 0.53 W/(m K), which is left out of the shares of the heat above. Our own correction for the longest sound waves, which phono3py's mesh samples poorly, gives 8% of the conductivity. In grains of 100 nm, whose walls scatter every phonon, it is 1.37 W/(m K), or 94% as much. That includes 0.53 W/(m K) of tunnelling, which was calculated again with the walls' scattering added to the modes' widths. Of the heat in those grains, tunnelling aside, half is carried below 84 cm⁻¹ and nine tenths below 388, and the lowest three branches carry 59%. With tunnelling, the conductivity within such a grain is 1.20 W/(m K) along a, 2.07 along b and 0.85 along c. Tunnelling isn't calculated again for the mean values without four-phonon scattering and with one isotope of each element, but is held at 0.53 W/(m K).", "By the fitted force constants, the lowest optical mode at Γ is 118 cm⁻¹, moving the atoms mostly along b, with 66% of its kinetic energy on Na and 32% on O (18% on O2 and 13% on O3); and the lowest mode of the waves that double the cell, at q = (1, 0, 1/2), is 42 cm⁻¹, with 54% of its kinetic energy on O (45% on O3), 34% on Na and 11% on Cr (11% on Cr2). A mode can be low because its atoms are heavy, so these shares needn't show which atom is held most loosely.", "At 600 K its phonons are strongly damped. Heat then also shifts their frequencies, which is left out, and can change the value by a third or more.", "A separate calculation of its harmonic spectrum, by frozen waves, found no imaginary mode at its own wavevectors."]}, "run_times": {"this_property": ["Drawing of randomly displaced supercells: 2 s on 4 vCPUs (Intel Xeon).", "r²SCAN+U single point, 62 runs (spin-polarised): from 20 s (72 atoms, 2×2×2 k-mesh) to 1.7 min (120 atoms, 9 k-points) on 16 vCPUs (AMD EPYC), summing to 54 min.", "PBEsol+U single point, 2 runs (24 atoms, spin-polarised): 8 s (36 k-points) and 17 s (140 k-points) on 16 vCPUs (AMD EPYC).", "PBEsol+U relaxation (24 atoms, 36 k-points, spin-polarised, 6 steps): 16 s on 16 vCPUs (AMD EPYC).", "PBEsol+U single point with band energies, 3 runs (24 atoms, 140 k-points, spin-polarised): from 13 s (bands at 34 k-points) to 30 s (bands at 102 k-points) on 16 vCPUs (AMD EPYC), summing to 66 s.", "PBEsol+U DFPT permittivity and Born charges with their ground state (24 atoms, 54 k-points, further k-points of its own for the field's response, spin-polarised): 62 s on 16 vCPUs (AMD EPYC).", "phono3py and FourPhonon, phonon Boltzmann transport with three-phonon scattering and randomly sampled four-phonon processes, after a fit of force constants to given forces (12 atoms, 630 three-phonon q-points): 6.6 min on 16 vCPUs (Intel Xeon).", "Together these used 17 vCPU-hours."]}}